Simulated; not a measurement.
{"formula": "TlAgCrCl6", "space_group": "C2", "property": "altermagnetism and spin splitting", "method": {"name": "r²SCAN+U+rVV10 (U = 1 eV on Cr)", "program": "dft", "known_error": "Its classing of a given order agreed with a second analysis for all 137 antiferromagnets in our tests, so it is as sure as the calculated order and structure."}, "notes": ["The values leave out spin–orbit coupling.", "The remaining notes are on the crystal's structure and ground state.", "r²SCAN+U+rVV10 can choose the wrong magnetic order, or give one to a crystal that really has none."], "caution": "The crystal's structure or ground state is in some doubt; see the notes after the results.", "structure": {"cell": {"a": 6.737, "b": 10.8, "c": 6.655, "beta": 93.23}, "sites": [["Tl", "2a", 0, 0, 0], ["Ag", "2b", 0, 0.6782, 0.5], ["Cr", "2b", 0, 0.34, 0.5], ["Cl", "4c", 0.1263, 0.5038, 0.7132], ["Cl", "4c", 0.1508, 0.1997, 0.7236], ["Cl", "4c", 0.209, 0.8373, 0.6838]], "relaxed_in": "r²SCAN+U+rVV10 (U = 1 eV on Cr)", "starting_structure": "a calculated one from the Alexandria database"}, "values": {"is_altermagnet": false, "largest_spin_moment_within_a_sphere_μB": 2.71}, "ground_state": {"method": "r²SCAN+U+rVV10", "program": "dft", "energy_above_hull_meV_per_atom": 79, "magnetic_order": "antiferromagnetic"}, "notes_on_the_results": {"notes": ["In the calculated order, spins are parallel out to 3.65 Å, and opposed in all of the Ag–Cr pairs at 3.79 Å. The real crystal's pattern can be another.", "It isn't an altermagnet, since a translation takes one spin's atoms to the other's, which makes the two spins' bands the same at every k-point. None of the orders that were searched is one.", "The remaining notes are on the crystal's structure and ground state.", "The crystal has moments on Ag, which has no U, and in our tests on such compounds the gap in r²SCAN+U+rVV10 was typically a third of HSE06's."]}}